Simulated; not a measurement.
{"formula": "InAlSb2", "space_group": "P-4m2", "property": "point defect", "of": {"defect": "Al vacancy"}, "method": {"name": "HSE06 supercell at one k-point, with the atoms held where r²SCAN+rVV10 left them after a search in PBEsol, and corrected for its size", "program": "VASP 6.6.1, with our DFT code for the band gap and the permittivities, and pydefect 0.10.1 for the correction", "known_error": "This sort of defect wasn't checked systematically, but donors' levels deeper than 0.1 eV were 0.3 eV from measured ones on average, and anion vacancies' 0.5 eV."}, "notes": ["Charges from +3 to −3 were calculated, in a supercell of 48 atoms whose images lie 11.8 Å apart. There, at one mean-value k-point, away from Γ, VASP relaxed 39 defect structures with PBEsol, and then, with r²SCAN+rVV10, the best at each charge that the defect held. A relaxation stops, often at its first step in the second functional, once it is predicted to gain under 4 meV more in the first or 8 meV in the second, and that gain is counted. One that runs out of steps may have up to 50 meV left. The size correction (after Kumagai and Oba) uses a static permittivity of 13.5 to 13.8 by axis.", "The remaining notes are on the crystal's structure and ground state.", "Without spin–orbit coupling, a narrow gap in r²SCAN+rVV10 of a compound of Sb, Te, Hg or Tl can be too wide as well as too narrow.", "With spin–orbit coupling a gap in r²SCAN+rVV10 is usually too narrow, so it needn't be nearer the real one than the gap without."], "caution": "Some of these results are doubtful; see the notes after them.", "values": {"host_band_gap_eV": 1.26, "stable_charges": [3, 1, -2, -3], "transition_levels": [{"charges": "+3/+1", "above_valence_band_eV": 0.02, "below_conduction_band_eV": 1.24}, {"charges": "+1/-2", "above_valence_band_eV": 0.54, "below_conduction_band_eV": 0.72}, {"charges": "-2/-3", "above_valence_band_eV": 0.72, "below_conduction_band_eV": 0.54}]}, "structure": {"cell": {"a": 4.476, "c": 6.34}, "sites": [["In", "1a", 0, 0, 0], ["Al", "1c", 0.5, 0.5, 0.5], ["Sb", "2g", 0, 0.5, 0.2669]], "relaxed_in": "r²SCAN+rVV10", "starting_structure": "a calculated one from the Materials Project"}, "ground_state": {"method": "r²SCAN+rVV10", "program": "our DFT code", "energy_above_hull_meV_per_atom": 8, "magnetic_order": "none"}, "notes_on_the_results": {"notes": ["VASP then ran HSE06 on seven of the defect's structures and on the perfect cell, with the atoms held. Those are the states that were stable in r²SCAN or might become so, and the hybrid hasn't tested any other charge. The valence-band top is the perfect cell's highest level, moved by r²SCAN's step from its k-point to the true top, and the gap of 1.3 eV is HSE06's by our DFT code. These values leave out spin–orbit coupling, which narrows the ground state's gap by 0.22 eV.", "As the Fermi level rises through the gap, the defect's charge goes from +3 to +1, then −2, then −3. (+3/+1) lies 0.02 eV above the valence-band top and 1.24 eV below the conduction-band bottom. It takes more than one electron at once (negative U), and there the charge +2 lies 0.33 eV higher. (+1/−2) lies 0.54 eV above the valence-band top and 0.72 eV below the conduction-band bottom. It takes more than one electron at once (negative U), and there the charge 0 lies 0.20 eV higher and −1 lies 0.10 eV higher. (−2/−3) lies 0.72 eV above the valence-band top and 0.54 eV below the conduction-band bottom.", "Counting from the valence-band top, the study from r²SCAN+rVV10's energies, in the same gap, has (+1/−2) at 0.43 eV; (−2/−3) at 0.54 eV.", "At a charge of −3, its 4 nearest Sb (at first 2.68 Å away) move about 0.25 Å inwards. At a charge of −2, with one unpaired electron and 48% of the atoms' spin on two Sb, its 4 nearest Sb (at first 2.68 Å away) move about 0.25 Å inwards. At a charge of +1, one Sb atom nearby moves 2.5 Å, into the empty site, and then has 3 Sb at 2.87 Å. At a charge of +3, one Sb atom nearby moves 2.3 Å, into the empty site, and then has 3 Sb at 2.84 to 2.88 Å.", "At a charge of −1 or above, the vacancy's holes can bond the anions around it in many ways. So further starting structures brought those anions together, or moved one towards the empty site. The most promising new structures, if any, were also relaxed in r²SCAN+rVV10, and count where it finds them clearly lower. A still lower one isn't ruled out. That near the valence-band top, and at so high a charge, (+3/+1) may not lie in the gap at all, given the error of the correction for the cell's size.", "At a charge of +1 and +3 it has in effect become Sb on Al's site beside a vacancy of Sb. No barrier to that change was calculated, so a plain vacancy may persist, with other levels. Only the nearest neighbours are listed, so longer bonds may be left out.", "The remaining notes are on the crystal's structure and ground state.", "The crystal lies 8 meV per atom above another structure of this formula, one from Alexandria in space group I-42d."]}, "run_times": {"this_property": ["Our DFT code, r²SCAN single point, 2 runs (4 atoms): 3 s (294 k-points) and 6 s (72 k-points) on 4 vCPUs.", "Our DFT code, r²SCAN single point with band energies, 3 runs (4 atoms): from 4 s (245 k-points, bands at 4 k-points) to 13 s (72 k-points, bands at 66 k-points) on 4 vCPUs (Intel Xeon), summing to 27 s.", "Our DFT code, HSE06 single point with band energies (4 atoms, 108 k-points, bands at 2 k-points): 17 s on 16 vCPUs (AMD EPYC).", "Our DFT code, r²SCAN DFPT Γ-point phonons, permittivity and Born charges with their ground state (4 atoms, 245 k-points, further k-points of its own for the field's response): 78 s on 4 vCPUs (Intel Xeon Platinum 8488C).", "pydefect, finite-size charge corrections, 53 runs: 2 to 3 s each on 4 vCPUs, summing to 1.9 min.", "Its runs, timed or not, include those on the perfect crystal, and the semilocal search for the defect's structures."]}}